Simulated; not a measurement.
{"formula": "RhBi2", "space_group": "P2_1/c", "property": "surface energy and work function", "of": {"face": "(0 0 1)", "termination": "Bi, with Bi at 0.26 Å and Rh at 0.54 Å beneath it as cut"}, "method": {"name": "r²SCAN on a slab", "program": "dft", "known_error": "In our r²SCAN tests, work functions were 0.2 eV too low on average and up to 0.7 (37 faces of 16 crystals), and five elements' mean surface energies within 21% of measurement; compounds' are untested."}, "notes": ["The surface stress is rough: in our test on one face of a metal, it went from 0.8 to 1.9 N/m with the mesh and the thickness.", "The cut breaks 8.4 Rh–Bi (2.69 to 2.79 Å) and 2.1 Rh–Rh (3.24 Å) bonds per nm², for the two new faces together.", "The slab is bare and stoichiometric. A learned potential (PET-OMat) chose its cut and starting positions, from which r²SCAN relaxed it. A reconstruction may have been missed, and no other thickness was tried.", "The values leave out spin–orbit coupling."], "values": {"surface_energy_J_per_m2": 0.76, "work_function_eV": 4.32, "tensile_surface_stress_averaged_over_directions_N_per_m": 0.2, "outer_atoms_move_out_from_slab_middle_A": {"Bi": -0.19}}, "structure": {"cell": {"a": 6.95, "b": 6.859, "c": 7.005, "beta": 117.03}, "sites": [["Rh", "4e", 0.2289, -0.0009, 0.2148], ["Bi", "4e", 0.1532, 0.1419, 0.8294], ["Bi", "4e", 0.3532, 0.6406, 0.1284]], "relaxed_in": "r²SCAN", "starting_structure": "a measured one from the Crystallography Open Database", "slab": {"atoms": 24, "thickness_A": 12.5, "surface_cell": {"a": 6.86, "b": 6.95, "gamma": 90.0}}}, "ground_state": {"method": "r²SCAN", "program": "dft", "energy_above_hull_meV_per_atom": 0, "magnetic_order": "none"}, "notes_on_the_results": {"notes": ["The remaining notes are on the crystal's structure and ground state.", "Spin–orbit coupling takes the ground state's density of states at the Fermi level from 0.17 to 0.11 per eV per atom."]}, "run_times": {"this_property": ["The learned potential PET-OMat, first guess at the structure, which DFT may not use (12 atoms): 10 s on 4 vCPUs (Intel Xeon).", "The learned potential PET-OMat, screening and relaxations of candidate slabs, 3 runs (at most 112 atoms): from 34 s (1 face) to 6.2 min (14 faces) on 16 vCPUs, summing to 7.7 min.", "r²SCAN relaxation in a fixed cell, 3 runs (24 atoms, 36 k-points, cell with vacuum): from 44 s (6 steps) to 58 s (5 steps) on 16 vCPUs (AMD EPYC), summing to 2.5 min.", "r²SCAN single point, 6 runs: from 25 s (12 atoms, 704 k-points) to 48 s (24 atoms, 64 k-points, cell with vacuum) on 16 vCPUs (AMD EPYC), summing to 3.2 min.", "Together these used 3.6 vCPU-hours.", "These runs were for 3 cuts of its faces together."]}}